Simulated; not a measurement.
{"formula": "CrB2", "space_group": "P6/mmm", "property": "the elastic constants, and the bulk, shear and Young's moduli", "method": {"name": "small strains, starting from the crystal as relaxed in LAK", "program": "VASP 6.6.1", "run_in": "LAK", "as_run": ["VASP strained the relaxed crystal, in LAK."], "in_general": "The cell is strained slightly along each independent direction, its atoms are relaxed, and the elastic constants are read from the stresses, in the ground state's own method and magnetic order. The moduli are Hill's means for a dense polycrystal at 0 K. They say how a perfect crystal gives at first, and nothing of when it yields or breaks. Our DFT code, VASP or ABINIT gives the forces and stresses, and our own scripts fit the constants to them. Outside our DFT code they also relax the atoms, and they correct VASP's stress for its cutoff."}, "notes": ["VASP strained the relaxed crystal, in LAK."], "values": {"bulk_modulus_in_GPa": 242, "shear_modulus_in_GPa": 214, "Young's_modulus_in_GPa": 496}, "structure": {"cell": {"a": 2.991, "c": 3.112}, "sites": [["Cr", "1a", 0, 0, 0], ["B", "2d", "1/3", "2/3", 0.5]], "relaxed_in": "LAK", "starting_structure": "a measured one from the Crystallography Open Database"}, "notes_on_the_results": {"notes": ["Elastic constants in GPa (atoms relaxed under strains of about 2%, x along a and y in the plane of a and b): C₁₁ = 646, C₁₂ = 109, C₁₃ = 80.2, C₃₃ = 408, C₄₄ = 176.", "A polycrystal, by Hill's mean: bulk modulus 242 GPa, shear modulus 214 GPa, Young's modulus 496 GPa, Poisson's ratio 0.16."]}, "run_times": {"this_calculation": ["The learned potential PET-OMat, finite-difference Hessian to precondition DFT's relaxation, 5 runs (3 atoms): 1 to 12 s each on 4 vCPUs, summing to 24 s.", "VASP, LAK relaxation in a fixed cell for the elastic constants, 3 runs (3 atoms, 15,000 k-points, spin-polarised, 1 step): 1.7 to 2.0 min each on 16 vCPUs (Intel Xeon), summing to 5.5 min.", "VASP, LAK relaxation in a fixed cell for the elastic constants, 2 runs (3 atoms, 15,000 k-points, spin-polarised, 2 steps): 17 to 22 min each on 32 vCPUs.", "Together these used 23 vCPU-hours."]}}